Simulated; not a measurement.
{"formula": "KCu2(SO4)2(OH)2", "space_group": "C2/m", "property": "dielectric response", "method": {"name": "r²SCAN finite displacements for the vibrations and the Born charges, by forces and Berry phases, and HSE06 perturbation theory for the electronic permittivity, at 0 K, in its magnetic order and averaged over that order's domains", "program": "dft", "known_error": "In our tests of this method on magnetic insulators in which HSE06 gave a value, most of them with a U, the electronic permittivity was typically 5% from the measured one (12 crystals, whose mean errors reached 10%), and the static one typically 7% (15, many measured at room temperature, whose mean errors reached 21%), but no tested crystal was molecular or hydrogen-bonded."}, "notes": ["Perturbation theory here doesn't take r²SCAN with spin, so the electronic permittivity is HSE06's, on the same structure.", "Harmonic stretches of bonds to H lie several per cent above the real ones.", "Any group that turns in the real crystal, and would add to the static permittivity, is held here in one orientation.", "The indices and the reflectance, at normal incidence, hold well below the gap and above the vibrations, and the polarisability is by Clausius and Mossotti's relation. A single permittivity is a mean over directions, and the single index and the reflectance follow from the mean electronic permittivity. The principal indices are listed lowest first, and the birefringence is their spread.", "Tensors have x along a and y in the plane of a and b, and a Born tensor is that of the atom at its site's listed position, with a row for each direction of the field. An element's sites are numbered in the structure's order.", "The listed frequencies are harmonic, at Γ and transverse, with each degenerate set given once. Stability away from Γ wasn't calculated.", "The remaining notes are on the crystal's structure and ground state.", "r²SCAN can choose the wrong magnetic order, or give one to a crystal that really has none."], "caution": "Some of these results are doubtful; see the notes after them.", "structure": {"cell": {"a": 9.189, "b": 6.198, "c": 7.855, "beta": 119.87}, "sites": [["K", "2a", 0, 0, 0], ["Cu", "4f", 0.25, 0.25, 0.5], ["H", "4i", 0.2057, 0, 0.6951], ["S", "4i", 0.425, 0, 0.2125], ["O", "4i", 0.1683, 0, 0.5552], ["O", "4i", 0.3182, 0, 0.0008], ["O", "4i", 0.3271, 0, 0.3138], ["O", "8j", 0.0343, 0.3013, 0.2696]], "relaxed_in": "r²SCAN", "starting_structure": "a calculated one from the Materials Project"}, "values": {"static_permittivity": 6.41, "electronic_permittivity": 3.28, "ionic_permittivity": 3.13, "refractive_index": 1.81, "principal_refractive_indices": [1.635, 1.888, 1.897], "birefringence": 0.262, "reflectance_below_the_gap": 0.083, "electronic_polarisability_Å3_per_formula_unit": 20.0, "static_permittivity_tensor": [[6.86, 0, 0.15], [0, 7.11, 0], [0.15, 0, 5.26]], "electronic_permittivity_tensor": [[3.01, 0, 0.43], [0, 3.6, 0], [0.43, 0, 3.22]], "born_charges_e": [{"site": "K", "mean": 1.29, "tensor": [[1.28, 0, 0.15], [0, 1.2, 0], [0.1, 0, 1.4]]}, {"site": "Cu", "mean": 1.93, "tensor": [[1.72, -0.41, -0.06], [-0.03, 2.42, -1.03], [0.19, -0.3, 1.63]]}, {"site": "H", "mean": 0.49, "tensor": [[0.43, 0, -0.14], [0, 0.17, 0], [-0.07, 0, 0.87]]}, {"site": "S", "mean": 3.89, "tensor": [[4.29, 0, -0.67], [0, 4.45, 0], [0.66, 0, 2.93]]}, {"site": "O1", "mean": -0.9, "tensor": [[-0.61, 0, 0.46], [0, -1.5, 0], [0.36, 0, -0.58]]}, {"site": "O2", "mean": -1.54, "tensor": [[-1.18, 0, -0.14], [0, -1.13, 0], [-0.36, 0, -2.32]]}, {"site": "O3", "mean": -1.56, "tensor": [[-2.44, 0, 0.89], [0, -1.12, 0], [0.26, 0, -1.13]]}, {"site": "O4", "mean": -1.47, "tensor": [[-1.42, 0.78, -0.21], [0.96, -1.95, 0.46], [-0.55, 0.37, -1.05]]}], "infrared_active_frequencies_cm-1": [76, 116, 121, 128, 132, 167, 174, 184, 232, 235, 283, 313, 334, 466, 483, 526, 573, 593, 613, 644, 732, 954, 963, 1057, 1086, 1195, 3611], "permittivity_that_each_adds": [0.13, 0.02, 0.21, 0.61, 0.06, 0.17, 0.06, 0.33, 0.28, 0.08, 0.28, 0.07, 0.03, 0.02, 0.01, 0.03, 0.04, 0.08, 0.04, 0.05, 0.03, 0.04, 0.21, 0.01, 0.15, 0.08, 0.01], "other_optical_frequencies_cm-1": [118, 122, 154, 173, 228, 241, 271, 416, 438, 482, 496, 573, 612, 626, 688, 953, 974, 1032, 1078, 1215, 3618], "highest_polar_longitudinal_frequency_cm-1": 3631}, "ground_state": {"method": "r²SCAN", "program": "dft", "energy_above_hull_meV_per_atom": 33, "magnetic_order": "antiferromagnetic"}, "notes_on_the_results": {"notes": ["Of the 3.13 that the ions add to the mean permittivity, 0.61 comes from the vibration at 128 cm⁻¹ (kinetic energy 64% O and 18% Cu), 0.33 from that at 184 cm⁻¹ (68% O, 16% K and 11% Cu) and 0.28 from that at 232 cm⁻¹ (58% Cu and 35% O). The lowest vibration that adds 0.1 or more is at 76 cm⁻¹ (47% O, 31% K and 21% Cu), and adds 0.13. The polar vibrations' mean frequency, weighted by what each adds and taken over inverse squares, is 170 cm⁻¹.", "The lowest optical vibration's kinetic energy is 47% O, 31% K and 21% Cu, and the highest one's 94% H.", "Where the gap without exact exchange is narrow or closed, as it is here, HSE06's electronic permittivity can be far off.", "The structure's symmetry forbids piezoelectricity.", "For comparison, the crystal was relaxed again and calculated wholly in PBEsol, with a U of 7 eV on Cu. Its volume there is the same. Its gap on the k-mesh is then 0.88 eV. That gives a mean electronic permittivity of 4.41 and a static one of 7.89, with the lowest vibration at 81 cm⁻¹. That relaxation, and any run in PBEsol with phonons or Berry phases, count in this record's times, but not in its values.", "The remaining notes are on the crystal's structure and ground state.", "In its magnetic order, a distortion strains the crystal by up to 2.1% and shifts atoms by up to 0.08 Å, which is averaged out in the structure that is given.", "Without a U, the gap in r²SCAN of a compound with moments on an open d shell can be several times too narrow."]}, "run_times": {"this_property": ["r²SCAN finite-difference Γ-point phonons with their ground state (34 atoms, 105 k-points, spin-polarised): 2.2 h on 16 vCPUs (AMD EPYC).", "r²SCAN single point with Berry-phase polarisation, 103 runs (34 atoms, 140 k-points, spin-polarised): 61 s to 2.1 min each on 16 vCPUs (AMD EPYC), summing to 2.4 h.", "HSE06 single point (34 atoms, 24 k-points, spin-polarised): 2.4 min on 16 vCPUs (AMD EPYC).", "HSE06 DFPT permittivity and Born charges with their ground state (34 atoms, 24 k-points, further k-points of its own for the field's response, spin-polarised): 16 min on 32 vCPUs (AMD EPYC).", "PBEsol+U single point, 3 runs (34 atoms, spin-polarised): from 18 s (30 k-points) to 78 s (144 k-points) on 16 vCPUs (AMD EPYC), summing to 1.9 min.", "PBEsol+U search for the lowest filling of the orbitals (34 atoms, 8 k-points, spin-polarised, light settings): 2.8 min on 4 vCPUs (AMD EPYC).", "PBEsol+U relaxation, 2 runs (34 atoms, spin-polarised): 66 s (105 k-points, 2 steps) and 2.6 min (60 k-points, 15 steps) on 16 vCPUs (AMD EPYC).", "PBEsol+U single point with band energies, 2 runs (34 atoms, 105 k-points, spin-polarised): 85 s (bands at 46 k-points) and 2.7 min (bands at 218 k-points) on 16 vCPUs (AMD EPYC).", "PBEsol+U DFPT Γ-point phonons, permittivity and Born charges with their ground state (34 atoms, 72 k-points, further k-points of its own for the field's response, spin-polarised): 44 min on 16 vCPUs (AMD EPYC).", "Together these used 98 vCPU-hours."]}}